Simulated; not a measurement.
{"formula": "Rb2K2ZnSb2", "space_group": "R-3m", "property": "Mössbauer parameters", "of": {"nucleus": "121Sb"}, "method": {"name": "r²SCAN+rVV10", "program": "dft", "known_error": "In our tests its isomer shifts missed 16 measured ones by 0.5 mm/s on average, and its quadrupole couplings missed 83 measured ones of various elements, three of them Sb's, by 10% in the median."}, "notes": ["The parameters are for atoms at rest. Velocities are for the γ ray of 37.13 keV. The coupling is eQVzz, for the ground level's tabulated quadrupole moment Q of −543 mb (Stone, IAEA, INDC(NDS)-0833, 2021).", "The isomer shift is against InSb, from the density at the nucleus by a straight line that is fitted to the measured shifts of 16 sites. In our tests that line put InSb itself at +0.47 mm/s, and not at zero. How well it ranks similar crystals hasn't been tested.", "Spin–orbit coupling is left out, which can move the gradients at and beside Sb. In our tests it moved some heavy elements' by next to nothing, and Bi's in Bi₂Se₃ by over half.", "The remaining notes are on the crystal's structure and ground state.", "The gap in r²SCAN+rVV10 is typically 20 to 30% too narrow, by our tests."], "values": {"sites": {"Sb": {"isomer_shift_mm_per_s": 0.77, "quadrupole_coupling_mm_per_s": -4.86, "Vzz_1e21_V_per_m2": 11.1, "asymmetry": 0, "Vzz_axis": "along c (towards a neighbouring Zn)"}}}, "structure": {"cell": {"a": 6.101, "c": 28.515}, "sites": [["Rb", "6c", 0, 0, 0.3769], ["K", "6c", 0, 0, 0.2087], ["Zn", "3a", 0, 0, 0], ["Sb", "6c", 0, 0, 0.0866]], "relaxed_in": "r²SCAN+rVV10", "starting_structure": "a calculated one from the Open Quantum Materials Database"}, "ground_state": {"method": "r²SCAN+rVV10", "program": "dft", "energy_above_hull_meV_per_atom": 21, "magnetic_order": "none"}, "notes_on_the_results": {"notes": ["By Löwdin's projections, Sb's valence shell holds 1.78 s and 4.68 p electrons, of which the p orbital along the axis of Vzz holds 1.41 electrons, and the two across it 1.64 each on average. These counts move charge from anions to cations, so they compare only between sites with like neighbours, and to about 0.03 electron. In our tests such counts followed large changes of a gradient, but not always those of about 10%. In a few test crystals an s electron was worth about −19 mm/s of shift, and a p electron +1."]}, "run_times": {"this_property": ["r²SCAN+rVV10 single point with electric field gradients (7 atoms, 196 k-points): 17 s on 4 vCPUs (Intel Xeon).", "r²SCAN+rVV10 single point (7 atoms, 196 k-points): 23 s on 4 vCPUs (Intel Xeon).", "Together these used 2.7 vCPU-minutes."]}}